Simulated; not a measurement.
{"formula": "C6H14I4N2O2Zn", "space_group": "P-1", "property": "orbital make-up of the electronic states", "method": {"name": "r²SCAN+rVV10, with Löwdin's projections of the states", "program": "our DFT code", "known_error": "In our tests on 61 crystals, our DFT code and VASP agreed within 0.05 eV on a centre and 1 point on a share nine times in ten, but another choice of orbitals often changes a share by 10 to 60% of itself, and typically moves a centre by 0.1 eV, or by 0.3 for an early metal's d and 0.7 for a metal's p."}, "notes": ["Our DFT code projects the states on free atoms' orbitals, made orthogonal by Löwdin's method, and our own script averages over energy, so counts and shares are approximate.", "A shell's centre is the mean energy of the middle 80% of its filled states, over all its element's atoms, and its marks are the means around their 10% and 90% points. Its count includes its share of the bonds, so a formally empty shell has one too.", "In our tests against measurement (in arXiv:1505.05245 and arXiv:2007.11150), r²SCAN put the d states of Zn and Cd 1.6 to 3.2 eV too high.", "Energies are from the valence-band top, and states are counted down to −12 eV, or −17 for Zn 3d. A shell may have gaps between its marks, so its centre is a mean and needn't be a level. Weight in a distant band can pull a mark far out, and the centre too.", "The shares of the highest filled and the lowest empty state are means over any states that are degenerate with them. Those within 0.3 eV can differ, since a flatter band nearby can outweigh that state.", "The rest of the states lies in shells that aren't named, such as most elements' outer s, or in no orbital, as between the atoms. Most metals' empty p shells aren't projected on, so their neighbours' counts and shares take in part of that weight.", "These states are calculated without spin–orbit coupling, which would split I 5p.", "The remaining notes are on the crystal's structure and ground state.", "In a crystal of molecules, the gap in r²SCAN+rVV10 was typically 35 to 45% narrower than by G₀W₀ in our tests.", "With spin–orbit coupling a gap in r²SCAN+rVV10 is usually too narrow, so it needn't be nearer the real one than the gap without."], "caution": "Some of these results are doubtful; see the notes after them.", "structure": {"cell": {"a": 8.35, "b": 8.526, "c": 12.107, "alpha": 92.24, "beta": 102.54, "gamma": 103.09}, "sites": [["N", "2i", 0.1625, 0.3426, -0.0026], ["N", "2i", 0.2222, 0.8068, 0.5679], ["H", "2i", 0.0955, 0.5465, 0.2317], ["H", "2i", 0.105, 0.2705, 0.436], ["H", "2i", 0.0805, 0.3718, 0.9276], ["H", "2i", -0.0754, 0.4198, 0.1861], ["H", "2i", 0.1266, 0.3798, 0.0688], ["H", "2i", 0.1624, 0.8976, 0.5455], ["H", "2i", 0.1461, 0.2184, 0.9941], ["H", "2i", 0.2909, 0.8014, 0.86], ["H", "2i", 0.263, 0.8176, 0.6559], ["H", "2i", 0.3016, 0.5409, 0.4934], ["H", "2i", 0.3253, 0.8234, 0.5316], ["H", "2i", 0.365, 0.6859, 0.7949], ["H", "2i", 0.3428, 0.6189, 0.1188], ["H", "2i", 0.3635, 0.242, 0.8794], ["Zn", "2i", 0.2683, 0.9984, 0.2542], ["C", "2i", 0.0599, 0.3714, 0.464], ["C", "2i", 0.1073, 0.6481, 0.5312], ["C", "2i", 0.1699, 0.5225, 0.4959], ["C", "2i", 0.3372, 0.4234, -0.0012], ["C", "2i", 0.4112, 0.5673, 0.0664], ["C", "2i", 0.4233, 0.3543, 0.9322], ["O", "2i", 0.0175, 0.4932, 0.1622], ["O", "2i", 0.2624, 0.7228, 0.7939], ["I", "2i", 0.0262, 0.0928, 0.6973], ["I", "2i", 0.2379, 0.9453, 0.0336], ["I", "2i", 0.3827, 0.3098, 0.3022], ["I", "2i", 0.4678, 0.8243, 0.3531]], "relaxed_in": "r²SCAN+rVV10", "starting_structure": "a measured one from the Crystallography Open Database"}, "values": {"filled_shells": {"N 2p": {"electrons_per_atom": 3.9, "centre_eV": -8.71, "lower_mark_eV": -10.3, "upper_mark_eV": -5.7}, "H 1s": {"electrons_per_atom": 0.5, "centre_eV": -7.61, "lower_mark_eV": -10.1, "upper_mark_eV": -4.0}, "Zn 3d": {"electrons_per_atom": 10.0, "centre_eV": -5.83, "lower_mark_eV": -5.9, "upper_mark_eV": -5.8}, "C 2p": {"electrons_per_atom": 2.8, "centre_eV": -5.33, "lower_mark_eV": -10.2, "upper_mark_eV": -1.6}, "O 2p": {"electrons_per_atom": 5.0, "centre_eV": -5.25, "lower_mark_eV": -8.7, "upper_mark_eV": -3.0}, "I 5p": {"electrons_per_atom": 5.6, "centre_eV": -1.0, "lower_mark_eV": -2.6, "upper_mark_eV": -0.3}}, "shares_within_0.3_eV_of_the_valence_band_top_percent": {"I 5p": 95, "C 2p": 2, "Zn 3d": 1, "the rest": 1}, "shares_within_0.3_eV_of_the_conduction_band_bottom_percent": {"C 2p": 85, "H 1s": 4, "I 5p": 2, "the rest": 9}, "shares_of_the_highest_filled_state_percent": {"I 5p": 95, "C 2p": 3, "Zn 3d": 1, "the rest": 1}, "shares_of_the_lowest_empty_state_percent": {"C 2p": 78, "H 1s": 7, "I 5p": 2, "the rest": 12}}, "ground_state": {"method": "r²SCAN+rVV10", "program": "our DFT code", "energy_above_hull_meV_per_atom": 95, "magnetic_order": "none"}, "notes_on_the_results": {"notes": ["What a shell has below the lowest energy that is counted, as in the 2s bands of N, O and F, is left out, so its count can be short. That limit may run through a band here, so the marks and centres of N 2p, H 1s and C 2p may depend on it.", "The remaining notes are on the crystal's structure and ground state.", "The ground state's band edges weren't searched for again with spin–orbit coupling, so its gap with that may be too wide."]}, "run_times": {"this_property": ["Our DFT code, r²SCAN+rVV10 single point with density of states (58 atoms, 36 k-points, 245-point k-mesh for the density of states): 3.4 min on 16 vCPUs (AMD EPYC)."]}}